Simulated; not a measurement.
{"formula": "CrC6O6", "space_group": "Pnma", "property": "relaxed structure and ground state", "method": {"name": "PBEsol", "program": "VASP 6.6.1", "in_general": "The crystal is relaxed with density functional theory in VASP, a plane-wave PAW code, using PBEsol, a GGA functional, with spin. DFT starts from a learned potential's guess (PET-MAD or PET-OMat) where that lies near the starting structure, and from the starting structure too where the guess goes far. A few collinear magnetic orders are tried wherever a moment survives, and the relaxation keeps the starting symmetry unless such an order lowers it. All this is at 0 K, for perfectly ordered crystals, without zero-point energy, spin–orbit coupling, a Hubbard U or long-range dispersion forces. VASP gives the energies, forces and stresses, and our own optimiser moves the atoms and the cell, with the stress corrected for the finite cutoff."}, "caution": "Some of these results are doubtful; see the notes after them.", "structure": {"cell": {"a": 12.545, "b": 11.517, "c": 6.687}, "sites": [["Cr", "4c", 0.1295, 0.25, 0.0514], ["C", "4c", 0.0497, 0.25, 0.8135], ["C", "4c", 0.2103, 0.25, 0.2877], ["C", "8d", 0.0397, 0.1352, 0.1583], ["C", "8d", 0.2181, 0.1339, 0.9444], ["O", "4c", 0.26, 0.25, 0.4325], ["O", "4c", 0.5015, 0.25, 0.833], ["O", "8d", 0.0161, 0.5653, 0.7766], ["O", "8d", 0.228, 0.5625, 0.3787]], "relaxed_in": "PBEsol", "starting_structure": "a calculated one from the Materials Project", "before_relaxation": {"space_group": "Pnma", "cell": {"a": 11.506, "b": 10.864, "c": 6.204}, "sites": [["Cr", "4c", 0.1278, 0.25, 0.0609], ["C", "4c", 0.0393, 0.25, 0.804], ["C", "4c", 0.2177, 0.25, 0.3158], ["C", "8d", 0.0295, 0.1273, 0.1773], ["C", "8d", 0.224, 0.1256, 0.9426], ["O", "4c", 0.2726, 0.25, 0.4712], ["O", "4c", 0.4864, 0.25, 0.8535], ["O", "8d", 0.0311, 0.5528, 0.7538], ["O", "8d", 0.2192, 0.5491, 0.3697]]}}, "values": {"volume_Å3_per_atom": 18.58, "density_g_per_cm3": 1.51, "formation_energy_eV_per_atom": -0.738, "band_gap_eV": 3.86, "least_direct_gap_eV": 3.86, "magnetic_order": "none"}, "notes_on_the_results": {"notes": ["Relaxed CrC₆O₆: space group Pnma, 52 atoms in the primitive cell, 18.58 Å³ per atom, 1.51 g/cm³", "Neighbours: Cr has 6 C at 1.88 Å [CrC₆ octahedron]. C1, C2, C3 and C4 have 1 O at 1.15 Å and 1 Cr at 1.88 Å (O–C–Cr 179 to 180°). O1, O2, O3 and O4 have 1 C at 1.15 Å.", "The strongest bonds, judged by their lengths, form separate CrC₆O₆ groups, and the shortest contact between those is O–O at 3.37 Å.", "DFT ends in this structure both from the starting structure and from a learned potential's guess.", "Formation energy: −0.738 eV per atom, from bcc Cr (space group Im-3m), graphite (space group P6_3/mmc) and O₂ molecules.", "Magnetism: no moments. No lower state came from starting with parallel or opposed spins.", "Band gap (PBEsol): 3.86 eV, direct, at Γ."], "on_the_method": {"caveats": ["Its layers, chains or molecules are all but unbound in this functional, so its volume probably depends on where the relaxation stopped."]}}, "run_times": {"this_calculation": ["The learned potential PET-OMat, first guess at the structure, which DFT may not use (52 atoms): 15 s on 4 vCPUs (AMD EPYC).", "VASP, PBEsol single point, 6 runs (52 atoms, light settings): from 3.6 min (8 k-points) to 10 min (24 k-points, spin-polarised) on 32 vCPUs (AMD EPYC), summing to 44 min.", "The learned potential PET-OMat, finite-difference Hessian to precondition DFT's relaxation, 4 runs (52 atoms): 11 to 18 s each on 4 vCPUs, summing to 62 s.", "VASP, PBEsol relaxation, 4 runs (52 atoms): from 18 min (4 k-points, 10 steps) to 45 min (8 k-points, 13 steps) on 32 vCPUs (AMD EPYC), summing to 2.0 h.", "VASP, PBEsol single point with band energies (52 atoms, 12 k-points, bands at 43 k-points): 19 min on 32 vCPUs (AMD EPYC).", "Together these used 97 vCPU-hours."]}}